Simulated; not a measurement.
{"formula": "WNiP", "space_group": "P-62m", "property": "phonon-limited electrical resistivity", "method": {"name": "Harmonic phonons and their coupling to the electrons by linear response in r²SCAN, without spin–orbit coupling, and then the Boltzmann equation, whose result our own script scales to the converged plasma energy", "program": "dft", "known_error": "In our tests it gave 0.35 to 1.6 times the measured resistivities of 37 compounds, and typically 0.85 times."}, "notes": ["The mesh of phonons stands for a supercell 11 Å wide. The electrons' smearing of 0.4 eV, with which the phonons were calculated, can hide a weak charge-density wave. For the sums over the Fermi surface, the phonons and their coupling were interpolated onto a much denser mesh.", "The resistivity that is given without an axis is the inverse of the conductivity's mean over directions, the mean free path is a mean too, and the plasma energy a root mean square.", "In our tests on 20 superconductors, λ in r²SCAN was typically 1.5 times the value inferred from experiment."], "caution": "Some of these results are doubtful; see the notes after them.", "values": {"resistivity_300K_microohm_cm": 100, "resistivity_by_axis_300K_microohm_cm": {"a": 100, "c": 110}, "resistivity_rise_300K_percent_per_K": 0.38, "resistivity_77K_microohm_cm": 15, "resistivity_of_8nm_wire_along_best_of_three_axes_300K_microohm_cm": 130, "current_weighted_mean_free_path_300K_nm": 2.4, "drude_lifetime_300K_fs": 5.5, "electronic_thermal_conductivity_by_wiedemann_franz_300K_W_per_m_K": 7.1, "plasma_energy_eV": 2.9, "plasma_energy_by_axis_eV": {"a": 2.9, "c": 3.0}, "root_mean_square_fermi_speed_1e6_m_per_s": 0.21, "states_of_both_spins_at_fermi_level_per_eV_per_atom": 0.93, "electron_phonon_coupling_lambda": 0.92, "transport_electron_phonon_coupling": 0.87, "phonon_energy_below_which_half_of_the_transport_coupling_lies_meV": 16, "phonon_energy_below_which_half_of_the_resistivity_at_77K_lies_meV": 14}, "structure": {"cell": {"a": 5.79, "c": 3.769}, "sites": [["W", "3f", 0.4144, 0, 0], ["Ni", "3g", 0.7473, 0, 0.5], ["P", "1a", 0, 0, 0], ["P", "2d", "1/3", "2/3", 0.5]], "relaxed_in": "r²SCAN", "starting_structure": "a calculated one from the Materials Project"}, "ground_state": {"method": "r²SCAN", "program": "dft", "energy_above_hull_meV_per_atom": 52, "magnetic_order": "none"}, "notes_on_the_results": {"notes": ["The density of states is averaged over much less than 0.1 eV, and a mean over that range differs from it.", "In μΩ cm, the resistivity is 1207 times the transport coupling, λ_tr, over the square of the plasma energy in eV, times 0.93 for how fully 300 K excites the phonons, and times 0.91 for the rest: the current favours the states that scatter least, and the bands change within kT of the Fermi level. The rise with temperature and the value at 77 K are by Ziman's formula, which at 77 K lay 10 to 80% above the full Boltzmann equation in our tests.", "The mean free path is so short that a real crystal's resistivity would begin to saturate, below the value given. The wire is a square one along a, the best of three directions at right angles, whose walls scatter every electron diffusely. Wires in other directions may differ: in our two tests on cubic metals, they gave up to 7% more in NiAl, and about twice as much in ReO₃.", "The mean free path isn't scaled to the converged plasma energy, and its convergence with the mesh for the Fermi surface wasn't checked. With an eighth of the points on the mesh for the Fermi surface, the resistivity comes out within 1%, and the wire's differs by under 1%. The full mesh's density of states is within 3% of the converged one. The phonons' own mesh wasn't refined. At q = (0, 0, 0.5) and q = (0.5, 0, 0.5) in the reciprocal axes of the cell that is given, where a distortion would double the primitive cell, the phonons are merely interpolated, so an instability there could be missed.", "The Fermi level lies on a narrow peak, where the density of states is 54% above its mean over about 0.2 eV either way. The smeared phonons don't feel that peak, and scattering would wash it out, so λ may be too high. Spin fluctuations are left out, and if they are strong here they would add to the resistivity. Spin–orbit coupling is left out, which may matter with W.", "The remaining notes are on the crystal's structure and ground state.", "Learned potentials relaxed some other structures of this formula and put them higher, and DFT didn't calculate them, so one may still be lower."]}, "run_times": {"this_property": ["r²SCAN single point, 2 runs (9 atoms): 5 s (96 k-points) and 12 s (1,053 k-points) on 4 vCPUs (AMD EPYC).", "r²SCAN relaxation (9 atoms, 490 k-points, 4 steps): 16 s on 4 vCPUs (AMD EPYC).", "r²SCAN DFPT electron–phonon coupling with its ground state, Boltzmann resistivity and Eliashberg equations (9 atoms, 324 k-points, 12-point q-mesh, 6,144-point fine k- and q-mesh): 9.5 min on 60 vCPUs (Intel Xeon).", "Together these used 9.6 vCPU-hours."]}}